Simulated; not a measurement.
{"formula": "C26H42N4", "space_group": "P-1", "property": "spin–orbit splittings at the band edges", "method": {"name": "r²SCAN with spin–orbit coupling", "program": "dft", "known_error": "In our tests on 11 semiconductors with no atom heavier than tellurium, r²SCAN's split-off energies were typically 5% under the measured ones (in Carrier and Wei, arXiv:cond-mat/0403409), while its gaps are usually too narrow, and its spin splittings have had only one test against measurement (Sakano et al., arXiv:1205.3005)."}, "notes": ["The bands, and so the gap, were made self-consistent with spin–orbit coupling, with no atom moved.", "The crystal has an inversion, which with time reversal keeps every level twofold, so no band's spins are split.", "Coordinates of k are in the reciprocal axes of the conventional cell.", "The remaining notes are on the crystal's structure and ground state.", "In a crystal of molecules, the gap in r²SCAN+rVV10 was typically 35 to 45% narrower than by G₀W₀ in our tests."], "caution": "The crystal's structure or ground state is in some doubt; see the notes after the results.", "structure": {"cell": {"a": 6.652, "b": 6.529, "c": 13.314, "alpha": 95.53, "beta": 97.83, "gamma": 103.08}, "sites": [["C", "2i", 0.0166, 0.5097, 0.197], ["C", "2i", 0.0833, 0.8198, 0.926], ["C", "2i", 0.0729, 0.3744, 0.4301], ["C", "2i", 0.1349, 0.6125, 0.5894], ["C", "2i", 0.1572, 0.6907, 0.843], ["C", "2i", 0.2584, 0.1351, 0.6754], ["C", "2i", 0.2043, 0.4845, 0.5179], ["C", "2i", 0.2791, 0.0444, 0.7768], ["C", "2i", 0.396, 0.0477, 0.6064], ["C", "2i", 0.3521, 0.6223, 0.8897], ["C", "2i", 0.3847, 1.0441, 0.245], ["C", "2i", 0.4647, 0.8667, 0.6557], ["C", "2i", 0.5123, 0.0938, 0.8224], ["H", "2i", 0.0436, 0.6082, 0.136], ["H", "2i", 0.0944, 0.091, 0.6389], ["H", "2i", 0.0243, 0.3964, 0.7402], ["H", "2i", 0.035, 0.7188, 0.9835], ["H", "2i", 0.0505, 0.1229, 0.1059], ["H", "2i", 0.1913, 0.115, 0.8281], ["H", "2i", 0.1622, 0.4676, 0.2249], ["H", "2i", 0.129, 0.276, 0.3756], ["H", "2i", 0.2062, 0.9556, 0.9649], ["H", "2i", 0.3053, 0.308, 0.6902], ["H", "2i", 0.309, 0.9893, 0.5295], ["H", "2i", 0.2376, 0.9524, 0.2626], ["H", "2i", 0.3103, 0.5156, 0.9461], ["H", "2i", 0.3495, 0.1759, 0.2072], ["H", "2i", 0.3629, 0.4653, 0.5332], ["H", "2i", 0.4124, 0.5376, 0.8307], ["H", "2i", 0.5344, 0.1698, 0.599], ["H", "2i", 0.4768, 0.7561, 0.9289], ["H", "2i", 0.4629, 0.2228, 0.396], ["H", "2i", 0.419, 0.7375, 0.1774], ["H", "2i", 0.5347, 0.0645, 0.9019], ["N", "2i", 0.1818, 0.8155, 0.7553], ["N", "2i", 0.2777, 0.7163, 0.6789]], "relaxed_in": "r²SCAN+rVV10", "starting_structure": "a measured one from the Crystallography Open Database"}, "values": {"r²SCAN_gap_without_the_coupling_eV": 3.04, "r²SCAN_gap_with_the_coupling_eV": 3.04, "valence_top_at": "zone-boundary point k = (0.5, −0.5, 0)", "conduction_bottom_at": "near k = (0, 0.5, −0.46)", "valence_spin_splitting_meV": 0, "valence_spin_splitting_coefficient_α_eV_Å": 0, "conduction_spin_splitting_meV": 0, "conduction_spin_splitting_coefficient_α_eV_Å": 0}, "ground_state": {"method": "r²SCAN+rVV10", "program": "dft", "energy_above_hull_meV_per_atom": 138, "magnetic_order": "none"}, "notes_on_the_results": {"notes": ["Without the coupling, neither edge is a threefold level that lies clear of the other bands, so no split-off energy is given.", "The remaining notes are on the crystal's structure and ground state.", "The crystal's relaxation moved far from the starting structure.", "Its volume ends 7% smaller and its cell's b ends 10% shorter than in the measured structure from which it began. The calculation leaves out thermal and zero-point expansion."]}, "run_times": {"this_property": ["r²SCAN single point, 2 runs (72 atoms): 10 s (18 k-points) and 33 s (84 k-points) on 16 vCPUs (Intel Xeon).", "r²SCAN single point with band energies, 3 runs (72 atoms, 18 k-points): from 8 s (bands at 30 k-points) to 22 s (bands at 80 k-points) on 16 vCPUs, summing to 42 s.", "r²SCAN+SOC single point with band energies (72 atoms, 18 k-points, with a search for the band edges over many further k-points): 15 s on 16 vCPUs (AMD EPYC).", "Together these used 27 vCPU-minutes."]}}